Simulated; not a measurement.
{"formula": "NaAl5Ti2O12", "space_group": "Pbam", "property": "surface energy and band edges", "of": {"face": "(1 2 0)", "terminations": ["O, with 2 O at 0.17 Å beneath it as cut", "O, with O at 0.65 Å and Al at 0.89 Å beneath it as cut"]}, "method": {"name": "r²SCAN on a slab", "program": "dft"}, "notes": ["The cut parts a slightly buckled plane of atoms, and a face that ends in the whole plane can have very different values.", "The slab's two sides differ, so its energy and stress are their means, and any pair of numbers is in the order of the terminations.", "The slab is bare and stoichiometric. A learned potential (PET-OMat) chose its cut.", "The remaining notes are on the crystal's structure and ground state.", "In a wide-gap oxide of Ti, V, Nb, Ta, Mo or W, the gap in r²SCAN is typically 0 to 15% below the measured edge of absorption, by our tests."], "caution": "Some of these results are doubtful; see the notes after them.", "structure": {"cell": {"a": 9.074, "b": 15.354, "c": 2.915}, "sites": [["Na", "2a", 0, 0, 0], ["Al", "2d", 0, 0.5, 0.5], ["Al", "4g", 0.1877, 0.3533, 0], ["Al", "4h", 0.0137, 0.8014, 0.5], ["Ti", "4g", 0.2328, 0.6428, 0], ["O", "4g", 0.1077, 0.5506, 0], ["O", "4g", 0.1051, 0.2472, 0], ["O", "4g", 0.1175, 0.8521, 0], ["O", "4h", 0.141, 0.7049, 0.5], ["O", "4h", 0.1317, 0.4058, 0.5], ["O", "4h", 0.131, 0.1053, 0.5]], "relaxed_in": "r²SCAN", "starting_structure": "a measured one from the Crystallography Open Database", "slab": {"atoms": 120, "thickness_A": 17.6, "surface_cell": {"a": 2.92, "b": 23.77, "gamma": 90.0}}}, "values": {"mean_surface_energy_J_per_m2": null, "ionisation_energy_eV": null, "electron_affinity_eV": null}, "ground_state": {"method": "r²SCAN", "program": "dft", "energy_above_hull_meV_per_atom": 0, "magnetic_order": "none"}, "notes_on_the_results": {"notes": ["As cut, the slab has an electric field inside, from a polar cut or from charge that passes between its sides, and it wasn't relaxed. Another termination of this face needn't have one. Such a field tilts a slab's levels, and makes its energy depend on its thickness. So its figures are unreliable, and none is given as a value.", "The cut breaks 8.7 Al–O (1.79 to 1.94 Å), 4.3 Na–O (2.48 to 2.51 Å) and 2.9 Ti–O (1.81 to 2.17 Å) bonds per nm², for the two new faces together."], "on_the_method": {"known_error": "None applies, since it gives no value."}}, "run_times": {"this_property": ["The learned potential PET-OMat, first guess at the structure, which DFT may not use (40 atoms): 15 s on 4 vCPUs (AMD EPYC).", "The learned potential PET-OMat, screening and relaxations of candidate slabs, 5 runs: from 2.8 min (at most 128 atoms, 1 face) to 14 min (at most 200 atoms, 6 faces) on 16 vCPUs, summing to 29 min.", "r²SCAN relaxation in a fixed cell, 4 runs (cell with vacuum): from 16 s (80 atoms, 6 k-points, 5 steps) to 3.3 min (120 atoms, 12 k-points, 10 steps) on 16 vCPUs, summing to 6.9 min.", "r²SCAN single point, 15 runs: from 14 s (80 atoms, 24 k-points) to 34 min (200 atoms, 38 k-points, cell with vacuum) on 16 vCPUs, summing to 62 min.", "r²SCAN single point, 3 runs (40 atoms): from 36 s (35 k-points) to 79 s (42 k-points) on 4 vCPUs (Intel Xeon), summing to 2.6 min.", "r²SCAN single point with band energies, 2 runs (cell with vacuum): 2.2 min (160 atoms, 12 k-points, bands at 18 k-points) and 5.5 min (120 atoms, 14 k-points, bands at 27 k-points) on 16 vCPUs.", "r²SCAN single point with band energies (40 atoms, 24 k-points, bands at 1 k-point): 33 s on 4 vCPUs (Intel Xeon).", "HSE06 single point with band energies (40 atoms, 24 k-points, bands at 1 k-point): 43 s on 16 vCPUs (Intel Xeon).", "HSE06 single point, 2 runs (80 atoms, cell with vacuum): 65 s (5 k-points) and 74 s (6 k-points) on 16 vCPUs (AMD EPYC).", "Together these used 29 vCPU-hours.", "These runs were for 5 cuts of its faces together."]}}